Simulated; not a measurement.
{"formula": "La2Mg2Co", "space_group": "P4/mmm", "property": "electric field gradients and quadrupole couplings", "method": {"name": "r²SCAN", "program": "dft", "known_error": "In our tests on 74 crystals, none a known magnet or with a U, 83 quadrupole couplings lay typically 10% from the measured ones, but small ones can be far off, and in four salts with nearly degenerate d orbitals Fe's Mössbauer splittings were mostly 1.6 to 3 times too large."}, "notes": ["The gradients are for atoms at rest. Vzz is the tensor's principal value of largest size. A coupling is the size of eQVzz/h, for the isotope's tabulated quadrupole moment Q (Stone, IAEA, INDC(NDS)-0833, 2021). A site's number counts its element's sites in the structure's order.", "The gradients are those of the magnetic state, whose order, uneven filling of the orbitals or slight distortion can give a site a gradient or an asymmetry that the structure's symmetry forbids. Where it makes a site's atoms differ, the largest is given. An NQR line leaves out the hyperfine field of that order, which would split it.", "The remaining notes are on the crystal's structure and ground state.", "r²SCAN puts the magnetic metals Cr, Fe and Co too low in energy beside many of their compounds, so one that has been made can seem unstable, most of all where that element is among its competing phases."], "caution": "Some of these results are doubtful; see the notes after them.", "values": {"sites": {"La": {"Vzz_1e21_V_per_m2": 13.5, "asymmetry": 0.86, "isotope": "139La", "quadrupole_coupling_size_MHz": 67.2, "highest_NQR_line_MHz": 13.3}, "Mg1": {"Vzz_1e21_V_per_m2": -3.88, "asymmetry": 0.0, "isotope": "25Mg", "quadrupole_coupling_size_MHz": 18.7, "highest_NQR_line_MHz": 5.6}, "Mg2": {"Vzz_1e21_V_per_m2": -1.48, "asymmetry": 0.0, "isotope": "25Mg", "quadrupole_coupling_size_MHz": 7.12, "highest_NQR_line_MHz": 2.14}, "Co": {"Vzz_1e21_V_per_m2": -12.1, "asymmetry": 0.0, "Vzz_axis": "along c (towards a neighbouring Mg)", "isotope": "59Co", "quadrupole_coupling_size_MHz": 122, "highest_NQR_line_MHz": 26.2}}}, "structure": {"cell": {"a": 5.191, "c": 5.22}, "sites": [["La", "2e", 0, 0.5, 0.5], ["Mg", "1a", 0, 0, 0], ["Mg", "1c", 0.5, 0.5, 0], ["Co", "1b", 0, 0, 0.5]], "relaxed_in": "r²SCAN", "starting_structure": "a calculated one from the Alexandria database"}, "ground_state": {"method": "r²SCAN", "program": "dft", "energy_above_hull_meV_per_atom": 89, "magnetic_order": "ferromagnetic", "kind_of_order_is_decided_in_this_method": false}, "notes_on_the_results": {"notes": ["By Löwdin's projections, Co's d orbitals hold 8.09 electrons, and dxy + dx²−y² − (dxz + dyz)/2 − dz² is −0.11, with z along the axis of Vzz. These counts move charge from anions to cations, so they compare only between sites with like neighbours, and to about 0.03 electron. A positive imbalance makes Vzz more positive, but uneven p orbitals, which aren't counted, often outweigh it.", "At La, Mg1 and Mg2, a coarser mesh of k-points may change the gradient by up to a quarter, or by 0.04 × 10²¹ V/m² where it is small.", "Where the asymmetry is near 1, Vzz's sign and axis say little.", "The remaining notes are on the crystal's structure and ground state.", "The magnetic order is undecided, since the lowest states are too close to rank with confidence. DFT often gives a metal weak moments that the real one lacks, so this one's may not be real."]}, "run_times": {"this_property": ["r²SCAN single point with electric field gradients (5 atoms, 2,662 k-points, spin-polarised): 53 s on 16 vCPUs (AMD EPYC).", "r²SCAN single point with electric field gradients (5 atoms, 1,296 k-points, spin-polarised): 95 s on 4 vCPUs (AMD EPYC).", "r²SCAN single point (5 atoms, 600 k-points, spin-polarised): 65 s on 4 vCPUs (AMD EPYC).", "Together these used 25 vCPU-minutes."]}}